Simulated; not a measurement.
{"formula": "Bi14MoO24", "space_group": "I4/m", "property": "Bader charges", "method": {"name": "r²SCAN, with Bader's analysis of the density", "program": "our DFT code", "known_error": "In our tests on over 100 crystals, our DFT code's and VASP's mean charges of an element differed by 0.01 e in the median, and by about 0.3 e at most, in perchlorates, where our DFT code's match a calculation with all the electrons."}, "notes": ["Sites are numbered by element in the order of the structure's list, and are given only where an element's atoms differ by 0.05 e or more.", "A Bader charge is not an oxidation state: in a salt it's usually smaller, and in an alloy it also counts how the atoms share the space.", "Our own script averages the atoms' charges, and gives any maximum of the density on a bond between two like atoms of a non-metal or metalloid to those atoms.", "The values leave out spin–orbit coupling."], "caution": "The crystal's structure or ground state is in some doubt; see the notes after the results.", "values": {"mean_charges_e": {"Bi": 1.93, "Mo": 2.47, "O": -1.23}, "charges_of_unlike_sites_e": {"Bi1": 1.98, "Bi2": 1.97, "Bi3": 1.89, "O1": -1.25, "O2": -1.11, "O3": -1.24, "O4": -1.25}, "mean_basin_volumes_Å3": {"Bi": 19.5, "Mo": 14.5, "O": 14.6}}, "structure": {"cell": {"a": 8.642, "c": 17.093}, "sites": [["Bi", "4e", 0, 0, 0.3444], ["Bi", "8h", 0.2033, 0.4394, 0], ["Bi", "16i", 0.1094, 0.7046, 0.1678], ["Mo", "2a", 0, 0, 0], ["O", "8g", 0, 0.5, 0.1209], ["O", "8h", 0.0491, 0.2067, 0], ["O", "16i", 0.0809, 0.2541, 0.2538], ["O", "16i", 0.1381, 0.177, 0.418]], "relaxed_in": "r²SCAN", "starting_structure": "a calculated one from the Materials Project"}, "ground_state": {"method": "r²SCAN", "program": "our DFT code", "energy_above_hull_meV_per_atom": 110, "magnetic_order": "none"}, "notes_on_the_results": {"notes": ["The remaining notes are on the crystal's structure and ground state.", "The crystal lies 110 meV per atom above another structure of this formula, one from the Materials Project in space group P1.", "The ground state's band edges weren't searched for again with spin–orbit coupling, so its gap with that may be too wide.", "In r²SCAN, a gap as narrow as this crystal's is often half the real one, or less."]}, "run_times": {"this_property": ["Our DFT code, r²SCAN single point with Bader charges (39 atoms, 75 k-points): 20 s on 16 vCPUs (AMD EPYC)."]}}